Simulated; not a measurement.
{"series": "a proton's hop in amorphous InGaZn₄O₇, towards the channel's middle, in a stack of amorphous Al₂O₃ on amorphous InGaZn₄O₇, by its depth at interface 2, amorphous InGaZn₄O₇ over amorphous Al₂O₃", "what_changes": "its depth, and with it the local bonds and strain, which differ from site to site", "about": "These values are gathered from the members' own records, and the series may have further members that aren't given here. A pair of members is compared in the methods that have both. The methods disagree on it if two put it in opposite orders, each by more than any stated margin, and it's otherwise too close to tell if one is within that margin. Signs are counted likewise. A percentage is null where the mean size is within the margin. Agreement between methods doesn't show that they're right.", "quantities": [{"quantity": "the barrier from the start, in eV", "methods_and_checks": ["Plane-wave PAW DFT, with waves that fade out about a cutoff of 510 eV and end at 561, the one k-point (¼, ¼, ¼) and 0.01 eV of Gaussian smearing. A learned potential proposed each route, and r²SCAN and HSE06 each relaxed its ends and its elastic band, unless a member's note says otherwise. The other hybrids are single points on HSE06's path, and the other functionals on r²SCAN's. Each member has its own lowest route, so the partner atoms can differ, as well as what the series changes. A route has a start and an end. Each is this route's own local minimum, with the reactants or the products side by side, and their lowest form can lie well under it. Against 10 measured activation energies of H₂'s reaction with dangling bonds and of the H's loss, with zero-point terms, HSE06 was 0.35 eV off on average (16% of their size). That missed our marks, but beat predicting no change between like cases. The others' mean misses were: HISS 0.36 eV (17%), r²SCAN 0.39 eV (18%). At the Si and Ge of a channel, its barriers counted from H₂ in the gas were on average 0.33 eV too low (21%), and its energies to free an H atom 0.48 eV too high (18%). Some of the measured barriers count from H₂ dissolved in the oxide, which could move that first error by 0.1 eV (6%) either way. Those are all in Si, SiGe, SiC or SiO₂, and no other material's, passivant's or step's energy was checked."], "members": [{"member": "at a depth of 0.2 Å (O113, which was bonded to one Al, one In and one Zn)", "note": "In HSE06 an atom over 5 Å away moves by over 0.4 Å between the ends, so the energies may include a change in the stack itself. The two paths differ in whether Zn60–O80, O130–Al145, Al175–O214 and Zn60–O253 change, so some of the functionals' spread may come from that.", "HSE06": 0.67, "HISS": 0.72, "r²SCAN": 0.58}, {"member": "at a depth of 1.4 Å (O226, which was bonded to two In and two Zn)", "HSE06": 0.19, "HISS": 0.24, "r²SCAN": 0.17}, {"member": "at a depth of 2.6 Å (O139, which was bonded to three In)", "HSE06": 0.93, "HISS": 0.9, "r²SCAN": 0.95}, {"member": "at a depth of 6.7 Å (O71, which was bonded to one Ga, one In and one Zn)", "note": "In r²SCAN another route's end, with the products placed otherwise, lies 0.71 eV under this one's, so the barrier from there is that much higher. The two paths differ in whether Zn40–O136 changes, so some of the functionals' spread may come from that.", "HSE06": 0.8, "HISS": 0.71, "r²SCAN": 0.88}], "agreement": {"margin": 0.05, "all methods": {"on_each_member's_sign": {"agree": 4, "disagree": 0}, "on_each_pair's_order": {"agree": 5, "disagree": 0, "too_close_to_tell": 1}}, "HISS against HSE06": {"on_each_member's_sign": {"agree": 4, "disagree": 0}, "on_each_pair's_order": {"agree": 5, "disagree": 0, "too_close_to_tell": 1}, "mean_difference": -0.005, "mean_absolute_difference_as_percent_of_the_mean_size": 8.5, "mean_absolute_difference_in_changes_between_members_as_percent_of_their_mean_size": 21.3}, "r²SCAN against HSE06": {"on_each_member's_sign": {"agree": 4, "disagree": 0}, "on_each_pair's_order": {"agree": 6, "disagree": 0}, "mean_difference": -0.0025, "mean_absolute_difference_as_percent_of_the_mean_size": 8.1, "mean_absolute_difference_in_changes_between_members_as_percent_of_their_mean_size": 23.4}}}, {"quantity": "the reverse barrier, in eV", "methods_and_checks": ["Plane-wave PAW DFT, with waves that fade out about a cutoff of 510 eV and end at 561, the one k-point (¼, ¼, ¼) and 0.01 eV of Gaussian smearing. A learned potential proposed each route, and r²SCAN and HSE06 each relaxed its ends and its elastic band, unless a member's note says otherwise. The other hybrids are single points on HSE06's path, and the other functionals on r²SCAN's. Each member has its own lowest route, so the partner atoms can differ, as well as what the series changes. A route has a start and an end. Each is this route's own local minimum, with the reactants or the products side by side, and their lowest form can lie well under it. Against 10 measured activation energies of H₂'s reaction with dangling bonds and of the H's loss, with zero-point terms, HSE06 was 0.35 eV off on average (16% of their size). That missed our marks, but beat predicting no change between like cases. The others' mean misses were: HISS 0.36 eV (17%), r²SCAN 0.39 eV (18%). At the Si and Ge of a channel, its barriers counted from H₂ in the gas were on average 0.33 eV too low (21%), and its energies to free an H atom 0.48 eV too high (18%). Some of the measured barriers count from H₂ dissolved in the oxide, which could move that first error by 0.1 eV (6%) either way. Those are all in Si, SiGe, SiC or SiO₂, and no other material's, passivant's or step's energy was checked."], "members": [{"member": "at a depth of 0.2 Å (O113, which was bonded to one Al, one In and one Zn)", "note": "In HSE06 an atom over 5 Å away moves by over 0.4 Å between the ends, so the energies may include a change in the stack itself. The two paths differ in whether Zn60–O80, O130–Al145, Al175–O214 and Zn60–O253 change, so some of the functionals' spread may come from that.", "HSE06": 0.28, "HISS": 0.38, "r²SCAN": 0.23}, {"member": "at a depth of 1.4 Å (O226, which was bonded to two In and two Zn)", "HSE06": 0.68, "HISS": 0.7, "r²SCAN": 0.7}, {"member": "at a depth of 2.6 Å (O139, which was bonded to three In)", "HSE06": 0.86, "HISS": 0.97, "r²SCAN": 0.81}, {"member": "at a depth of 6.7 Å (O71, which was bonded to one Ga, one In and one Zn)", "note": "In r²SCAN another route's end, with the products placed otherwise, lies 0.71 eV under this one's, so the barrier from there is that much higher. The two paths differ in whether Zn40–O136 changes, so some of the functionals' spread may come from that.", "HSE06": 0.55, "HISS": 0.54, "r²SCAN": 0.59}], "agreement": {"margin": 0.05, "all methods": {"on_each_member's_sign": {"agree": 4, "disagree": 0}, "on_each_pair's_order": {"agree": 6, "disagree": 0}}, "HISS against HSE06": {"on_each_member's_sign": {"agree": 4, "disagree": 0}, "on_each_pair's_order": {"agree": 6, "disagree": 0}, "mean_difference": 0.055, "mean_absolute_difference_as_percent_of_the_mean_size": 10.1, "mean_absolute_difference_in_changes_between_members_as_percent_of_their_mean_size": 23.5}, "r²SCAN against HSE06": {"on_each_member's_sign": {"agree": 4, "disagree": 0}, "on_each_pair's_order": {"agree": 6, "disagree": 0}, "mean_difference": -0.01, "mean_absolute_difference_as_percent_of_the_mean_size": 6.8, "mean_absolute_difference_in_changes_between_members_as_percent_of_their_mean_size": 18.2}}}, {"quantity": "the reaction energy, in eV", "methods_and_checks": ["Plane-wave PAW DFT, with waves that fade out about a cutoff of 510 eV and end at 561, the one k-point (¼, ¼, ¼) and 0.01 eV of Gaussian smearing. A learned potential proposed each route, and r²SCAN and HSE06 each relaxed its ends and its elastic band, unless a member's note says otherwise. The other hybrids are single points on HSE06's path, and the other functionals on r²SCAN's. Each member has its own lowest route, so the partner atoms can differ, as well as what the series changes. A route has a start and an end. Each is this route's own local minimum, with the reactants or the products side by side, and their lowest form can lie well under it. Against 10 measured activation energies of H₂'s reaction with dangling bonds and of the H's loss, with zero-point terms, HSE06 was 0.35 eV off on average (16% of their size). That missed our marks, but beat predicting no change between like cases. The others' mean misses were: HISS 0.36 eV (17%), r²SCAN 0.39 eV (18%). At the Si and Ge of a channel, its barriers counted from H₂ in the gas were on average 0.33 eV too low (21%), and its energies to free an H atom 0.48 eV too high (18%). Some of the measured barriers count from H₂ dissolved in the oxide, which could move that first error by 0.1 eV (6%) either way. Those are all in Si, SiGe, SiC or SiO₂, and no other material's, passivant's or step's energy was checked."], "members": [{"member": "at a depth of 0.2 Å (O113, which was bonded to one Al, one In and one Zn)", "note": "In HSE06 an atom over 5 Å away moves by over 0.4 Å between the ends, so the energies may include a change in the stack itself. The two paths differ in whether Zn60–O80, O130–Al145, Al175–O214 and Zn60–O253 change, so some of the functionals' spread may come from that.", "HSE06": 0.4, "HISS": 0.34, "r²SCAN": 0.35}, {"member": "at a depth of 1.4 Å (O226, which was bonded to two In and two Zn)", "HSE06": -0.49, "HISS": -0.46, "r²SCAN": -0.52}, {"member": "at a depth of 2.6 Å (O139, which was bonded to three In)", "HSE06": 0.06, "HISS": -0.07, "r²SCAN": 0.15}, {"member": "at a depth of 6.7 Å (O71, which was bonded to one Ga, one In and one Zn)", "note": "In r²SCAN another route's end, with the products placed otherwise, lies 0.71 eV under this one's, so the barrier from there is that much higher. The two paths differ in whether Zn40–O136 changes, so some of the functionals' spread may come from that.", "HSE06": 0.25, "HISS": 0.17, "r²SCAN": 0.29}], "agreement": {"margin": 0.05, "all methods": {"on_each_member's_sign": {"agree": 3, "disagree": 1}, "on_each_pair's_order": {"agree": 6, "disagree": 0}}, "HISS against HSE06": {"on_each_member's_sign": {"agree": 3, "disagree": 1}, "on_each_pair's_order": {"agree": 6, "disagree": 0}, "mean_difference": -0.06, "mean_absolute_difference_as_percent_of_the_mean_size": 25.0, "mean_absolute_difference_in_changes_between_members_as_percent_of_their_mean_size": 17.5}, "r²SCAN against HSE06": {"on_each_member's_sign": {"agree": 4, "disagree": 0}, "on_each_pair's_order": {"agree": 6, "disagree": 0}, "mean_difference": 0.0125, "mean_absolute_difference_as_percent_of_the_mean_size": 17.5, "mean_absolute_difference_in_changes_between_members_as_percent_of_their_mean_size": 17.1}}}]}